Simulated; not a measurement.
{"formula": "La6ZnAl5", "space_group": "Cmmm", "property": "orbital make-up of the electronic states", "method": {"name": "r²SCAN, with Löwdin's projections of the states", "program": "our DFT code", "known_error": "In our tests on 61 crystals, our DFT code and VASP agreed within 0.05 eV on a centre and 1 point on a share nine times in ten, but another choice of orbitals often changes a share by 10 to 60% of itself, and typically moves a centre by 0.1 eV, or by 0.3 for an early metal's d and 0.7 for a metal's p."}, "notes": ["Our DFT code projects the states on free atoms' orbitals, made orthogonal by Löwdin's method, and our own script averages over energy, so counts and shares are approximate.", "A shell's centre is the mean energy of the middle 80% of its filled states, over all its element's atoms, and its marks are the means around their 10% and 90% points. Its count includes its share of the bonds, so a formally empty shell has one too.", "In our tests against measurement (in arXiv:1505.05245 and arXiv:2007.11150), r²SCAN put the d states of Zn and Cd 1.6 to 3.2 eV too high.", "Energies are from the Fermi level, and states are counted down to −12 eV, or −17 for La 5d, Zn 3d and Al 3p. A shell may have gaps between its marks, so its centre is a mean and needn't be a level. Weight in a distant band can pull a mark far out, and the centre too.", "Densities of states are of both spins, and are converged to about 5%, except beside narrow peaks and in dips. Those at the Fermi level are averaged over about 0.1 eV, so beside a steep edge they take in its tail.", "The rest of the states lies in shells that aren't named, such as most elements' outer s, or in no orbital, as between the atoms. Most metals' empty p shells aren't projected on, so their neighbours' counts and shares take in part of that weight.", "The d shell of La is wide enough to take in part of the neighbours' states, so its weight in the filled states and at the Fermi level can be too high.", "The f shell of La is empty in the free atom, so its count is mixed in from other states, and its weight in the filled states and at the Fermi level depends much on the projection."], "values": {"filled_shells": {"La 5d": {"electrons_per_atom": 2.3, "centre_eV": -1.73, "lower_mark_eV": -4.6, "upper_mark_eV": -0.2}, "La 4f": {"electrons_per_atom": 0.2, "centre_eV": -0.87, "lower_mark_eV": -3.0, "upper_mark_eV": -0.1}, "Zn 3d": {"electrons_per_atom": 10.0, "centre_eV": -7.09, "lower_mark_eV": -7.1, "upper_mark_eV": -7.1}, "Al 3p": {"electrons_per_atom": 1.9, "centre_eV": -1.34, "lower_mark_eV": -3.4, "upper_mark_eV": -0.3}}, "states_at_the_fermi_level_per_eV_per_atom": 0.57, "mean_states_per_eV_per_atom_in_ranges_from_the_fermi_level": {"−1.5 to 0 eV": 0.85, "−0.3 to 0 eV": 0.97, "0 to 0.3 eV": 0.37, "0 to 1.5 eV": 0.98}, "shares_at_the_fermi_level_percent": {"La 5d": 59, "Al 3p": 24, "La 4f": 7, "the rest": 10}, "states_at_the_fermi_level_per_eV_per_atom_of_its_element": {"La 5d": 0.67, "La 4f": 0.084, "Zn 3d": 0.01, "Al 3p": 0.32}}, "structure": {"cell": {"a": 5.387, "b": 16.171, "c": 7.615}, "sites": [["La", "4k", 0, 0, 0.2464], ["La", "8n", 0, 0.3346, 0.2479], ["Zn", "2b", 0.5, 0, 0], ["Al", "2c", 0.5, 0, 0.5], ["Al", "4i", 0, 0.1664, 0], ["Al", "4j", 0, 0.167, 0.5]], "relaxed_in": "r²SCAN", "starting_structure": "a calculated one from the Alexandria database"}, "ground_state": {"method": "r²SCAN", "program": "our DFT code", "energy_above_hull_meV_per_atom": 72, "magnetic_order": "none"}, "notes_on_the_results": {"notes": ["Within 1.5 eV of the Fermi level the density of states, per eV and atom and averaged over about 0.1 eV, is highest (2.09) at +1.05 eV. Within 1.5 eV of the Fermi level it is lowest (0.24) at +0.45 eV."]}, "run_times": {"this_property": ["Our DFT code, r²SCAN single point with density of states (12 atoms, 245 k-points, 1,521-point k-mesh for the density of states): 44 s on 16 vCPUs (AMD EPYC)."]}}